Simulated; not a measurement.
{"formula": "Hf4C2AsTe", "space_group": "P-6m2", "property": "electric field gradients and quadrupole couplings", "method": {"name": "r²SCAN", "program": "dft", "known_error": "In our tests on 74 crystals, 83 quadrupole couplings of various elements lay typically 10% from the measured ones, and within 25% four times in five, though small ones can be far off."}, "notes": ["The gradients are for atoms at rest. Vzz is the tensor's principal value of largest size. A coupling is the size of eQVzz/h, for the isotope's tabulated quadrupole moment Q (Stone, IAEA, INDC(NDS)-0833, 2021). A site's number counts its element's sites in the structure's order.", "Spin–orbit coupling is left out, which can move the gradients at and beside Hf and Te. In our tests it moved some heavy elements' by next to nothing, and Bi's in Bi₂Se₃ by over half."], "caution": "Some of these results are doubtful; see the notes after them.", "structure": {"cell": {"a": 3.475, "c": 12.736}, "sites": [["Hf", "2g", 0, 0, 0.3325], ["Hf", "2h", "1/3", "2/3", 0.1445], ["C", "2i", "2/3", "1/3", 0.2402], ["As", "1a", 0, 0, 0], ["Te", "1d", "1/3", "2/3", 0.5]], "relaxed_in": "r²SCAN", "starting_structure": "a calculated one from the Open Quantum Materials Database"}, "values": {"sites": {"Hf1": {"Vzz_1e21_V_per_m2": 7.77, "asymmetry": 0.0, "isotope": "177Hf", "quadrupole_coupling_size_MHz": 633, "highest_NQR_line_MHz": 136}, "Hf2": {"Vzz_1e21_V_per_m2": -1.93, "asymmetry": 0.0, "isotope": "177Hf", "quadrupole_coupling_size_MHz": 157, "highest_NQR_line_MHz": 33.6}, "C": {"Vzz_1e21_V_per_m2": 0.13, "asymmetry": 0.0}, "As": {"Vzz_1e21_V_per_m2": -1.45, "asymmetry": 0.0, "Vzz_axis": "along c", "isotope": "75As", "quadrupole_coupling_size_MHz": 10.9, "highest_NQR_line_MHz": 5.46}, "Te": {"Vzz_1e21_V_per_m2": 14.2, "asymmetry": 0.0}}}, "ground_state": {"method": "r²SCAN", "program": "dft", "energy_above_hull_meV_per_atom": 48, "magnetic_order": "none"}, "notes_on_the_results": {"notes": ["By Löwdin's projections, As's p orbital along the axis of Vzz holds 1.32 electrons, and the two across it 1.27 each on average. These counts move charge from anions to cations, so they compare only between sites with like neighbours, and to about 0.03 electron. In our tests an imbalance of under 0.2 electron followed the gradient poorly.", "At Hf1, Hf2, C and Te, a coarser mesh of k-points may change the gradient by up to a quarter, or by 0.04 × 10²¹ V/m² where it is small."]}, "run_times": {"this_property": ["r²SCAN single point with electric field gradients (8 atoms, 4,032 k-points): 29 s on 16 vCPUs (AMD EPYC).", "r²SCAN single point with electric field gradients (8 atoms, 1,620 k-points): 44 s on 4 vCPUs (AMD EPYC).", "r²SCAN single point (8 atoms, 784 k-points): 36 s on 4 vCPUs (AMD EPYC).", "Together these used 13 vCPU-minutes."]}}